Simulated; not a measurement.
{"formula": "Lu2Rh3Cd", "space_group": "P-3m1", "property": "optical response and colour of a metal", "method": {"name": "r²SCAN", "program": "dft", "known_error": "In our tests on 21 metals, its reflectance near 633 nm missed the measured one by 4 percentage points in the median, but by 19 to 28 in copper, TiN and AuAl₂, and in an earlier test by 38 in VN."}, "notes": ["The spectrum is that of independent particles, without local fields or spin–orbit coupling. The free electrons' damping isn't calculated, but taken as 0.1 eV. The transitions between bands are smeared by 0.1 eV, and their lifetimes, which would smooth peaks and dips, are left out.", "A reflectance is a flat surface's at normal incidence, and the colour is that of its mirror reflection in daylight. They and ε are means over polarisations. The film is free-standing and has that mean ε, and the sunlight is AM1.5G. The sphere is far smaller than the wavelength, and a value for a range is a mean over photon energy.", "The lowest plasmon is taken as the first energy at which ε₁ rises through zero with an ε₂ under 2, or under 5 if that zero is sharp. The strongest peak of energy loss can lie far higher. Over 8 eV ε₁ often grazes zero, so the plasmon can be many eV wide, and another zero could have counted. Its energy hasn't been tested against measurement."], "values": {"unscreened_plasma_energy_of_free_electrons_eV": 4.49, "least_unscreened_plasma_energy_over_polarisations_eV": 4.24, "polarisation_of_plasmon_and_onset": "none, as they are those of the mean ε", "lowest_plasmon_eV": 12.83, "interband_onset_eV": null, "reflectance_percent": {"450 nm": 42, "550 nm": 52, "633 nm": 56, "650 nm": 57}, "permittivity_at_633_nm": {"ε1": -4.5, "ε2": 16}, "interband_ε2": {"0.5 eV": 11, "0.75 eV": 36, "1 eV": 51, "1.25 eV": 37, "1.5 eV": 28, "2 eV": 15, "3 eV": 9.8, "5 eV": 9.0}, "plasmonic_quality_−ε1/ε2_at_633_nm": 0.29, "colour_CIELAB": {"L*": 77, "a*": 0, "b*": 10, "C*": 10}, "sunlight_absorbed_by_an_opaque_piece_percent": 42, "daylight_through_a_10_nm_film_percent": 32, "width_of_hyperbolic_range_eV": 0.0, "absorption_of_a_small_sphere_in_water_um2_per_um3": {"400 to 700 nm": 21, "700 to 1350 nm": 4.5}, "mean_interband_ε2_from_800_to_2500_nm": 36}, "structure": {"cell": {"a": 4.656, "c": 5.614}, "sites": [["Lu", "2d", "1/3", "2/3", 0.1848], ["Rh", "1a", 0, 0, 0], ["Rh", "2d", "1/3", "2/3", 0.68], ["Cd", "1b", 0, 0, 0.5]], "relaxed_in": "r²SCAN", "starting_structure": "a guess, made by putting other elements into another crystal's structure, and relaxing or resizing it with learned potentials"}, "ground_state": {"method": "r²SCAN", "program": "dft", "energy_above_hull_meV_per_atom": 0, "magnetic_order": "none"}, "notes_on_the_results": {"notes": ["The free electrons' plasma energy is 4.49 eV (4.6 across c and 4.2 along c). The mean ε₁ first rises through zero at 0.60 eV, but with an ε₂ of 27 that is too damped to count as a plasmon. The lowest zero that is sharp, or has little loss, is the plasmon at 12.83 eV.", "Up to 8 eV, the mean ε₂ of the transitions between bands has a local peak of 52 at 1.0 eV. It is already over 1 at 0.3 eV, the lowest energy that is looked at, so no onset is given. A clear window, in which it stays under 1 just above the plasmon, is looked for only where the plasmon lies under 5 eV.", "At 633 nm, depending on the polarisation, it reflects 55% across c and 58% along c, a contrast of 3 points.", "The absorption of a small sphere of it in water has no strong, clear peak between 0.5 and 5 eV, but rises to 46 μm² per μm³ by 5 eV. The sphere's plasmon needs ε₁ near −3.5 and a small ε₂.", "From 5.28 eV to 5.43 eV, ε₁ is negative for one polarisation and positive for another, and that is the widest of several such stretches. But to count as hyperbolic it has to be larger in size than ε₂ in both, and no such range is 0.05 eV wide. Within that stretch it comes nearest at 5.37 eV, where ε is 0.64 + 9.9i across c and −0.74 + 11i along c."]}, "run_times": {"this_property": ["r²SCAN single point with independent-particle optics (6 atoms, 800 k-points, 118 bands, k·p interpolation between the k-points): 53 s on 4 vCPUs (AMD EPYC)."]}}